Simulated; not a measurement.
{"formula": "MgNi2O4", "space_group": "I4_1/a", "property": "surface energy and band edges", "of": {"face": "(1 0 1)", "terminations": ["2 O, with Mg at 0.58 Å beneath it as cut", "2 O, with 3 Ni at 0.99 Å beneath it as cut"]}, "method": {"name": "r²SCAN on a slab, with HSE06 for the band edges that are marked so", "program": "dft", "known_error": "Magnets with a gap are untested, and on ten faces of other crystals ionisation energies were on average 0.8 eV too low in r²SCAN and 0.4 eV off in HSE06, and up to 1.7 and 1.1 too low."}, "notes": ["The slab was started in the crystal's magnetic order, and no other was tried at the face.", "The band edges given are the crystal's own.", "The surface stress is rough: in our test on one face of a metal, it went from 0.8 to 1.9 N/m with the mesh and the thickness.", "The moments are sizes, for each element's outermost atoms, however deep those lie. Each is within a sphere whose radius is about 0.4 of its atom's shortest bond, so a change in that bond at the face changes the value by that alone.", "The cut parts a slightly buckled plane of atoms, and a face that ends in the whole plane can have very different values.", "The cut breaks 17.1 Ni–O (1.87 to 2.11 Å) and 6.9 Mg–O (1.96 Å) bonds per nm², for the two new faces together.", "The slab's two sides differ, so its energy and stress are their means, and any pair of numbers is in the order of the terminations.", "The slab's atoms weren't shaken in DFT, so any distortion that orders the orbitals at the face may have been missed. In our tests with a U on six faces whose ions have a choice of orbitals, shaking lowered two surface energies, by 12 and 23%.", "The slab is bare and stoichiometric. A learned potential (PET-OMat) chose its cut and starting positions, from which r²SCAN relaxed it, with its middle held. A reconstruction may have been missed.", "The remaining notes are on the crystal's structure and ground state.", "r²SCAN can choose the wrong magnetic order, or give one to a crystal that really has none."], "caution": "Some of these results are doubtful; see the notes after them.", "structure": {"origin_choice": 2, "cell": {"a": 5.855, "c": 8.057}, "sites": [["Mg", "4a", 0, 0.25, 0.125], ["Ni", "8d", 0, 0, 0.5], ["O", "16f", 0.0269, 0.0217, 0.7334]], "relaxed_in": "r²SCAN", "starting_structure": "a calculated one from the Materials Project", "slab": {"atoms": 70, "thickness_A": 23.7, "surface_cell": {"a": 5.78, "b": 5.78, "gamma": 60.9}}}, "values": {"mean_surface_energy_J_per_m2": 1.78, "ionisation_energy_eV": [6.47, 6.94], "electron_affinity_eV": [6.23, 6.7], "ionisation_energy_hse06_eV": [7.06, 7.55], "electron_affinity_hse06_eV": [5.07, 5.57], "work_function_eV": [6.42, 6.89], "mean_tensile_surface_stress_averaged_over_directions_N_per_m": 2.2, "outer_atoms_move_out_from_slab_middle_A": [{"O": -0.31}, {"O": -0.06}], "moment_within_spheres_of_topmost_atoms_μB": [{"Ni": 0.8}, {"Ni": {"least": 0.77, "greatest": 1.33}}], "their_moment_within_spheres_in_the_crystal_μB": [{"Ni": 0.84}, {"Ni": 0.84}]}, "ground_state": {"method": "r²SCAN", "program": "dft", "energy_above_hull_meV_per_atom": 22, "magnetic_order": "ferromagnetic"}, "notes_on_the_results": {"notes": ["Relaxing forms new Mg–O bonds of 2.04 Å in place of severed ones.", "It moves O atoms by up to 1.2 Å, so the values are of a face that has rearranged, and may no longer end as it was cut.", "The slab has no gap. That may be because its faces have states of their own or charge passes between them, but also because its d or f electrons have filled other orbitals than in the crystal, so all its values are doubtful.", "HSE06 was run on a mesh that is coarse for a slab with no gap, so its band edges are less sure.", "HSE06 changes the step in potential across the face by 0.7 eV, far more than usual, so its band edges are less sure.", "In r²SCAN+U (U = 2.4 eV on Ni) the crystal has a gap of 0.37 eV. Here it's relaxed and cut without the U, which our slabs keep only for closed shells, or for magnets with a clear gap. The slab's d or f electrons may still have settled in other orbitals than the crystal's, which isn't checked directly.", "Another cut of this face gives 1.67 J/m².", "The remaining notes are on the crystal's structure and ground state.", "The crystal lies 22 meV per atom above another structure of this formula, one from our own calculations in space group Imma.", "The gap depends on the magnetic order: on the k-points of the final runs in r²SCAN, an order with opposed spins at +2.3 meV per Ni has a gap about 0.4 eV wider than the given order's.", "Without a U, the gap in r²SCAN of a compound with moments on an open d shell can be several times too narrow."]}, "run_times": {"this_property": ["The learned potential PET-OMat, first guess at the structure, which DFT may not use (14 atoms): 12 s on 4 vCPUs (Intel Xeon).", "The learned potential PET-OMat, screening and relaxations of candidate slabs, 4 runs: from 3.0 min (at most 96 atoms, 1 face) to 7.3 min (at most 96 atoms, 12 faces) on 16 vCPUs (AMD EPYC), summing to 19 min.", "r²SCAN single point, 33 runs (spin-polarised): from 24 s (42 atoms, 9 k-points, cell with vacuum) to 15 min (70 atoms, 100 k-points, cell with vacuum) on 16 vCPUs, summing to 2.1 h.", "r²SCAN single point, 2 runs (14 atoms, spin-polarised): 33 s (200 k-points) and 51 s (225 k-points) on 4 vCPUs (AMD EPYC).", "r²SCAN single point (140 atoms, 50 k-points, spin-polarised, cell with vacuum): 16 min on 32 vCPUs (Intel Xeon).", "r²SCAN relaxation in a fixed cell, 13 runs (spin-polarised, cell with vacuum): from 1.8 min (42 atoms, 16 k-points, 8 steps) to 23 min (140 atoms, 9 k-points, 14 steps) on 16 vCPUs (AMD EPYC), summing to 85 min.", "r²SCAN single point with band energies, 5 runs (spin-polarised, cell with vacuum): from 4.6 min (70 atoms, 25 k-points, bands at 38 k-points) to 15 min (140 atoms, 15 k-points, bands at 22 k-points) on 16 vCPUs (AMD EPYC), summing to 46 min.", "r²SCAN single point with band energies, 2 runs (14 atoms, bands at 1 k-point, spin-polarised): 11 s (4×4×4 k-mesh) and 13 s (5×5×5 k-mesh) on 4 vCPUs (AMD EPYC).", "HSE06 single point with band energies (14 atoms, 4×4×4 k-mesh, bands at 3 k-points, spin-polarised): 50 s on 16 vCPUs (AMD EPYC).", "HSE06 single point, 2 runs (42 atoms, spin-polarised, cell with vacuum): 32 min (9 k-points) and 2.1 h (16 k-points) on 16 vCPUs (AMD EPYC).", "HSE06 single point, 4 runs (84 atoms, spin-polarised, cell with vacuum): from 89 min (4 k-points) to 2.0 h (6 k-points) on 32 vCPUs (AMD EPYC), summing to 6.8 h.", "Together these used 343 vCPU-hours.", "These runs were for 6 cuts of its faces together."]}}